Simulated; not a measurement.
{"formula": "Mg2Ag5Zn5", "space_group": "C2/m", "property": "relaxed structure and formation energy", "method": {"name": "r²SCAN", "program": "dft", "known_error": "On alloys and other crystals with few anions or none in our tests, it missed measured formation enthalpies by 0.05 eV per atom and volumes by 1.5% on average. Its competing phases and elements may have used any of our builds. Put on one zero, their energies agreed within 0.13 meV per atom in nine of ten, but about one magnetic run in fifty ended in another state."}, "notes": ["A learned potential took the relaxation's first steps, and DFT finished it. No distortion of lower symmetry was looked for, except any that an order of spins or orbitals brings, so the crystal may be unstable against one.", "The hull is built from a list of measured and predicted phases of these elements, in the same method. Most of those were relaxed by a learned potential and then loosely by DFT, which in a few left the potential's cell as it was.", "In our tests the cohesive energies of 22 transition metals missed by 0.4 eV per atom on average, and a compound carries its elements' errors in proportion.", "The states at the Fermi level are averaged over about 0.1 eV.", "A label such as Ag1 counts that element's sites, in the structure's order.", "The formation energy is relative to hcp Mg, fcc Ag and hcp Zn.", "Our list of phases has no other structure of this formula, so none was compared."], "values": {"formation_energy_eV_per_atom": -0.081, "energy_above_hull_meV_per_atom": 30, "cohesive_energy_eV_per_atom": 2.17, "band_gap_eV": 0.0, "states_at_fermi_level_per_eV_per_atom": 0.23, "unenhanced_sommerfeld_coefficient_mJ_per_K2_per_mol_of_atoms": 0.54, "density_g_per_cm3": 7.88, "volume_Å3_per_atom": 16.06, "magnetic_order": "none", "dimensions_of_bonding": 3, "is_polar": false, "nearest_neighbours_Å": {"Zn–Zn": 2.66, "Ag–Zn": 2.7, "Mg–Ag": 2.79}, "neighbours": {"Mg": "7 Ag at 2.79 to 2.90 Å and 5 Zn (2 at 2.83, 1 at 3.01 and 2 at 3.04 Å) [cuboctahedron]", "Ag1": "4 Mg at 2.79 Å, 6 Zn (4 at 2.79 and 2 at 2.92 Å) and 2 Ag at 3.05 Å [cuboctahedron]", "Ag2": "7 Zn at 2.70 to 2.85 Å, 2 Mg at 2.83 Å and 3 Ag (1 at 2.94, 1 at 3.02 and 1 at 3.05 Å) [cuboctahedron]", "Ag3": "5 Zn (2 at 2.73, 2 at 2.77 and 1 at 3.28 Å), 3 Mg (2 at 2.81 and 1 at 2.90 Å) and 4 Ag (2 at 2.90, 1 at 2.94 and 1 at 3.02 Å)", "Zn1": "8 Ag (4 at 2.73 and 4 at 2.80 Å), 2 Zn at 2.97 Å and 2 Mg at 3.04 Å [cuboctahedron]", "Zn2": "4 Zn (2 at 2.66, 1 at 2.95 and 1 at 2.97 Å), 6 Ag (5 at 2.70 to 2.92 and 1 at 3.28 Å) and 2 Mg at 2.83 Å", "Zn3": "5 Zn (2 at 2.66, 2 at 2.77 and 1 at 2.95 Å), 5 Ag (2 at 2.76, 2 at 2.79 and 1 at 2.85 Å) and 2 Mg at 3.01 and 3.04 Å [cuboctahedron]"}, "shortest_distances_of_other_pairs_Å": {"Mg–Mg": 3.58}, "lowest_mixture_of_other_formulas": [{"formula": "Ag6Zn7", "space_group": "R-3m", "share_of_atoms": 0.487, "formation_energy_eV_per_atom": -0.052, "structure_is_from": "Alexandria"}, {"formula": "MgAgZn", "space_group": "Imma", "share_of_atoms": 0.463, "formation_energy_eV_per_atom": -0.17, "structure_is_by_analogy": true}, {"formula": "MgAg3", "space_group": "Cmcm", "share_of_atoms": 0.05, "formation_energy_eV_per_atom": -0.13, "structure_is_by_analogy": true}], "energy_above_that_mixture_meV_per_atom": 30}, "structure": {"cell": {"a": 12.79, "b": 3.577, "c": 9.579, "beta": 118.39}, "sites": [["Mg", "4i", 0.4144, 0, 0.7463], ["Ag", "2a", 0, 0, 0], ["Ag", "4i", 0.0887, 0, 0.7554], ["Ag", "4i", 0.1649, 0, 0.5106], ["Zn", "2d", 0, 0.5, 0.5], ["Zn", "4i", 0.2509, 0, 0.238], ["Zn", "4i", 0.3311, 0, 0.9956]], "relaxed_in": "r²SCAN", "before_relaxation": {"source": "a calculated one from the Alexandria database", "space_group": "C2/m", "cell": {"a": 13.237, "b": 3.446, "c": 10.031, "beta": 118.91}, "sites": [["Mg", "4i", 0.414, 0, 0.7425], ["Ag", "2a", 0, 0, 0], ["Ag", "4i", 0.0881, 0, 0.7537], ["Ag", "4i", 0.1672, 0, 0.5156], ["Zn", "2d", 0, 0.5, 0.5], ["Zn", "4i", 0.2476, 0, 0.2348], ["Zn", "4i", 0.3318, 0, 0.9981]]}}, "notes_on_the_results": {"notes": ["No lower state came from starting with parallel spins."]}, "run_times": {"relaxation_and_ground_state": ["The learned potential PET-MAD, first guess at the structure, which DFT may not use (12 atoms): 10 s on 4 vCPUs (Intel Xeon).", "r²SCAN single point, 2 runs (12 atoms): 17 s (225 k-points, light settings) and 18 s (54 k-points, spin-polarised) on 4 vCPUs (AMD EPYC).", "r²SCAN single point, 3 runs (12 atoms): from 11 s (225 k-points, spin-polarised, light settings) to 13 s (480 k-points) on 16 vCPUs (AMD EPYC), summing to 36 s.", "r²SCAN relaxation, 2 runs (12 atoms): 29 s (225 k-points, 10 steps) and 35 s (480 k-points, 8 steps) on 16 vCPUs (AMD EPYC).", "r²SCAN single point with band energies (12 atoms, 288 k-points, bands at 314 k-points): 22 s on 16 vCPUs (AMD EPYC).", "Together these used 36 vCPU-minutes."]}}